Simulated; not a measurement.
{"formula": "EuRu4Sb12", "space_group": "Im-3", "property": "relaxed structure and ground state", "method": {"name": "HSEsol", "program": "dft", "in_general": "The crystal is relaxed with density functional theory in a plane-wave PAW code, using HSEsol, a hybrid of PBEsol with a quarter of exact exchange at short range, with spin. DFT starts from a learned potential's guess (PET-MAD or PET-OMat) where that lies near the starting structure, and from the starting structure too where the guess goes far. A few collinear magnetic orders are tried wherever a moment survives, and the relaxation keeps the starting symmetry unless such an order lowers it. All this is at 0 K, for perfectly ordered crystals, without zero-point energy, spin–orbit coupling, a Hubbard U or long-range dispersion forces. Here r²SCAN relaxes each crystal first and searches its magnetic orders. HSEsol then relaxes it again on a coarser k-mesh, and its energy is corrected to the usual mesh by the change that r²SCAN shows between the two. In HSE06, where we tested it, that leaves an error of about 2 meV per atom in an insulator, and up to 20 in a metal. Where both functionals give a crystal no moments and a gap of over 0.15 eV, and r²SCAN shows that the coarser mesh displaces its structure, that is corrected in the same way.", "caveats": ["HSEsol keeps HSE06's screening length, which HSE06's authors chose partly by its agreement with 13 solids' measured band gaps."]}, "notes": ["Eu's 4f electrons are in the valence. Functionals often place such levels poorly, and we haven't tested HSEsol on them.", "HSEsol began from r²SCAN's result, and ran on a coarser k-mesh. Its energy is corrected to the usual mesh by the change that r²SCAN shows between the two, which in a metal leaves it uncertain by 5 to 20 meV per atom."], "caution": "Some of these results are doubtful; see the notes after them.", "values": {"volume_Å3_per_atom": 22.98, "density_g_per_cm3": 8.57, "formation_energy_eV_per_atom": -0.464, "band_gap_eV": 0.0, "magnetic_order": "ferromagnetic", "net_spin_moment_μB_per_formula_unit": 6.98, "largest_atomic_spin_moment_μB": 6.96}, "structure": {"cell": {"a": 9.211}, "sites": [["Eu", "2a", 0, 0, 0], ["Ru", "8c", 0.25, 0.25, 0.25], ["Sb", "24g", 0, 0.1587, 0.3435]], "relaxed_in": "HSEsol", "starting_structure": "a calculated one from the Materials Project", "before_relaxation": {"space_group": "Im-3", "cell": {"a": 9.341}, "sites": [["Eu", "2a", 0, 0, 0], ["Ru", "8c", 0.25, 0.25, 0.25], ["Sb", "24g", 0, 0.1584, 0.3419]]}}, "notes_on_the_results": {"notes": ["Relaxed EuRu₄Sb₁₂: space group Im-3, 17 atoms in the primitive cell, 22.98 Å³ per atom, 8.57 g/cm³", "Neighbours: Eu has 12 Sb at 3.49 Å. Ru has 6 Sb at 2.60 Å [octahedron, angles 83 to 97°]. Sb has 2 Ru at 2.60 Å (125° apart), 2 Sb at 2.88 and 2.92 Å and 1 Eu at 3.49 Å [4 more Sb at 3.46 Å]. The shortest Eu–Ru distance is 3.99 Å.", "Formation energy: −0.464 eV per atom, from distorted bcc Eu (space group Cmme, antiferromagnetic in the lowest state that our search found in HSEsol), hcp Ru (space group P6_3/mmc) and rhombohedral Sb (space group R-3m).", "Magnetism: undecided, since HSEsol can't rank its best parallel and opposed orders. The results here are for the one that is ferromagnetic, with a net moment of 6.98 μB per formula unit (μ₀M = 0.208 T). The moments within atomic spheres, whose radii are about 0.4 of each atom's shortest bond and so grow with it, are Eu 6.96 μB. r²SCAN searched the magnetic orders from three collinear starts, and its best with opposed spins was then relaxed in HSEsol too. In HSEsol that lies 40 meV per Eu above parallel spins, give or take 340 on these k-meshes, which is too little to rank them. In r²SCAN itself, the best order with opposed spins lies 3.8 meV per Eu above parallel spins.", "r²SCAN had relaxed the crystal to 23.97 Å³ per atom.", "Band gap (HSEsol): none, so it is a metal. The run keeps the crystal's symmetry, so it would miss a gap that needs orbitals or charges to order."]}, "run_times": {"this_calculation": ["r²SCAN single point, 5 runs (spin-polarised): from 10 s (17 atoms, 2×2×2 k-mesh) to 72 s (17 atoms, 108 k-points, light settings) on 4 vCPUs (Intel Xeon), summing to 3.1 min.", "r²SCAN single point, 7 runs (spin-polarised): from 8 s (17 atoms, 128 k-points, light settings) to 58 s (34 atoms, 64 k-points, light settings) on 16 vCPUs, summing to 3.0 min.", "r²SCAN relaxation (17 atoms, 5×5×5 k-mesh, spin-polarised, 5 steps): 17 s on 16 vCPUs (AMD EPYC).", "HSEsol single point, 2 runs (17 atoms, 2×2×2 k-mesh, spin-polarised): 59 to 83 s each on 16 vCPUs (AMD EPYC).", "HSEsol single point, 2 runs (34 atoms, 4 k-points, spin-polarised): 2.4 to 2.7 min each on 32 vCPUs (AMD EPYC).", "PBEsol+U single point, 4 runs (spin-polarised): from 9 s (17 atoms, 2×2×2 k-mesh) to 25 s (34 atoms, 4 k-points) on 4 vCPUs (Intel Xeon), summing to 62 s.", "PBEsol+U search for the lowest filling of the orbitals, 2 runs (spin-polarised, light settings): 18 s (17 atoms, 2×2×2 k-mesh) and 57 s (34 atoms, 4 k-points) on 4 vCPUs (Intel Xeon).", "HSEsol relaxation (34 atoms, 4 k-points, spin-polarised, 7 steps): 19 min on 32 vCPUs (Intel Xeon).", "HSEsol relaxation (17 atoms, 2×2×2 k-mesh, spin-polarised, 6 steps): 4.6 min on 16 vCPUs (AMD EPYC).", "Together these used 16 vCPU-hours."]}}